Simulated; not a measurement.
{"formula": "Y2ZnO4", "space_group": "Fd-3m", "property": "effective masses", "method": {"name": "r²SCAN without spin–orbit coupling or phonons, as the bare bands' conductivity masses, averaged over each edge's carriers at 300 K", "program": "The DFT code and BoltzTraP2 26.3.1", "known_error": "In our tests against HSE06 with spin–orbit coupling, r²SCAN's mean masses were 8% off for the electrons of 12 semiconductors and 13% off for the holes of nine, which were mostly too light."}, "notes": ["The distance to the next band is the least at one k-point, among the states within 0.1 eV of the edge.", "The remaining notes are on the crystal's structure and ground state.", "The gap in r²SCAN is typically 20 to 30% too narrow, by our tests."], "caution": "The crystal's structure or ground state is in some doubt; see the notes after the results.", "structure": {"origin_choice": 2, "cell": {"a": 9.265}, "sites": [["Y", "16c", 0, 0, 0], ["Zn", "8b", 0.375, 0.375, 0.375], ["O", "32e", 0.2448, 0.2448, 0.2448]], "relaxed_in": "r²SCAN", "starting_structure": "a calculated one from the Open Quantum Materials Database"}, "values": {"electron_mass_mₑ": 0.38, "electron_density_of_states_mass_mₑ": 0.37, "effective_density_of_conduction_states_at_300_K_per_cm3": 5.7e+18, "conduction_bottom_at": "Γ", "distance_to_the_next_conduction_band_eV": 1.58, "hole_mass_mₑ": 2.4, "hole_density_of_states_mass_mₑ": 6.4, "effective_density_of_valence_states_at_300_K_per_cm3": 4e+20, "valence_top_at": "Γ", "distance_to_the_next_valence_band_eV": 0.0}, "ground_state": {"method": "r²SCAN", "program": "dft", "energy_above_hull_meV_per_atom": 196, "magnetic_order": "none"}, "notes_on_the_results": {"notes": ["Three bands meet at the valence top, to within 5 meV.", "The remaining notes are on the crystal's structure and ground state.", "Another structure of this formula, one built by analogy with a form of Y₂HgO₄, in space group C2/m, lies 133 meV per atom below the crystal."]}, "run_times": {"this_property": ["r²SCAN single point with band energies, 2 runs (14 atoms, 4×4×4 k-mesh): 7 s (bands at 7 k-points) and 8 s (bands at 20 k-points) on 4 vCPUs (AMD EPYC).", "r²SCAN single point with band energies, 4 runs (14 atoms, 4×4×4 k-mesh): from 8 s (bands at 99 k-points) to 12 s (bands at 320 k-points) on 16 vCPUs (AMD EPYC), summing to 41 s.", "BoltzTraP2, band interpolation and Boltzmann transport (14 atoms, 8 bands, 214 irreducible k-points): 11 s on 4 vCPUs (Intel Xeon).", "Together these used 13 vCPU-minutes."]}}